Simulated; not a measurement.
{"formula": "Ba2PbAsP", "space_group": "P2_1/m", "property": "electric field gradients and quadrupole couplings", "method": {"name": "r²SCAN+rVV10", "program": "dft", "known_error": "In our tests on 74 crystals, 83 quadrupole couplings of various elements lay typically 10% from the measured ones, and within 25% four times in five, though small ones can be far off."}, "notes": ["The gradients are for atoms at rest. Vzz is the tensor's principal value of largest size. A coupling is the size of eQVzz/h, for the isotope's tabulated quadrupole moment Q (Stone, IAEA, INDC(NDS)-0833, 2021). A site's number counts its element's sites in the structure's order.", "Spin–orbit coupling is left out, which can move the gradients at and beside Pb. In our tests it moved some heavy elements' by next to nothing, and Bi's in Bi₂Se₃ by over half.", "We haven't compared a gradient at Pb with measurement, so the known error doesn't cover it.", "The remaining notes are on the crystal's structure and ground state.", "Without spin–orbit coupling, the gap in r²SCAN+rVV10 of a compound of Pb, Bi or Po can be far wider than the real one, as it is in PbTe and Bi₂Te₃."], "values": {"sites": {"Ba1": {"Vzz_1e21_V_per_m2": -4.45, "asymmetry": 0.65, "isotope": "137Ba", "quadrupole_coupling_size_MHz": 25.4, "highest_NQR_line_MHz": 13.6}, "Ba2": {"Vzz_1e21_V_per_m2": 13.1, "asymmetry": 0.16, "isotope": "137Ba", "quadrupole_coupling_size_MHz": 74.8, "highest_NQR_line_MHz": 37.6}, "Pb": {"Vzz_1e21_V_per_m2": -33.5, "asymmetry": 0.14}, "As": {"Vzz_1e21_V_per_m2": -12.2, "asymmetry": 0.33, "Vzz_axis": "at 83° to its shortest bond (to Pb)", "isotope": "75As", "quadrupole_coupling_size_MHz": 91.7, "highest_NQR_line_MHz": 46.7}, "P": {"Vzz_1e21_V_per_m2": 7.17, "asymmetry": 0.12}}}, "structure": {"cell": {"a": 9.068, "b": 4.451, "c": 9.159, "beta": 99.89}, "sites": [["Ba", "2e", 0.1526, 0.25, 0.3857], ["Ba", "2e", 0.295, 0.25, 0.9053], ["Pb", "2e", 0.5176, 0.25, 0.3613], ["As", "2e", 0.6366, 0.25, 0.8206], ["P", "2e", 0.806, 0.25, 0.347]], "relaxed_in": "r²SCAN+rVV10", "starting_structure": "a calculated one from the Alexandria database"}, "ground_state": {"method": "r²SCAN+rVV10", "program": "dft", "energy_above_hull_meV_per_atom": 59, "magnetic_order": "none"}, "notes_on_the_results": {"notes": ["By Löwdin's projections, As's p orbital along the axis of Vzz holds 1.43 electrons, and the two across it 1.22 each on average. These counts move charge from anions to cations, so they compare only between sites with like neighbours, and to about 0.03 electron. In our tests such counts followed large changes of a gradient, but not always those of about 10%."]}, "run_times": {"this_property": ["r²SCAN+rVV10 single point with electric field gradients (10 atoms, 120 k-points): 25 s on 16 vCPUs (Intel Xeon).", "r²SCAN+rVV10 single point (10 atoms, 120 k-points): 28 s on 16 vCPUs (Intel Xeon).", "Together these used 14 vCPU-minutes."]}}